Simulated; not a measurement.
{"formula": "CrCoAs2", "space_group": "Pmn2_1", "property": "band gap", "method": {"name": "HSE06, without phonons or spin–orbit coupling", "program": "dft", "known_error": "In our tests HSE06 closed several narrow gaps, of up to 0.3 eV, and an optical one of 0.75 eV. A zero can also be false where the real crystal has a lower symmetry."}, "notes": ["The run keeps the crystal's symmetry, so it could miss a gap that needs orbitals or charges to order.", "The remaining notes are on the crystal's structure and ground state.", "r²SCAN puts the magnetic metals Cr, Fe and Co too low in energy beside many of their compounds, so one that has been made can seem unstable, most of all where that element is among its competing phases.", "r²SCAN can give a metal moments that are too large, or that the real one lacks, and can choose the wrong order."], "values": {"band_gap_eV": 0.0}, "structure": {"cell": {"a": 3.671, "b": 5.265, "c": 6.255}, "sites": [["Cr", "2a", 0, 0.2457, 0], ["Co", "2a", 0, 0.7474, 0.0396], ["As", "2a", 0, 0.0372, 0.3587], ["As", "2a", 0, 0.5092, 0.6788]], "relaxed_in": "r²SCAN", "starting_structure": "a calculated one from the Open Quantum Materials Database"}, "ground_state": {"method": "r²SCAN", "program": "dft", "energy_above_hull_meV_per_atom": 48, "band_gap_eV": 0.0, "magnetic_order": "ferromagnetic"}, "notes_on_the_results": {"notes": ["Neither spin has a gap at the Fermi level in HSE06."]}, "run_times": {"this_property": ["HSE06 single point with band energies (8 atoms, 160 k-points, bands at 10 k-points, spin-polarised): 2.7 min on 16 vCPUs (AMD EPYC).", "HSE06 single point (8 atoms, 160 k-points, spin-polarised): 86 s on 16 vCPUs (AMD EPYC).", "Together these used 66 vCPU-minutes."]}}